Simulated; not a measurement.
{"step": "CH3C(O)2CHC(CH2)O* + O* → CH3C(O)2CHC(CH)O* + OH*", "face": "Rh(100)", "about": "Part of a network of reactions for the thermal atomic layer deposition of Rh on itself. The slab was cut from the crystal at rev-vdW-DF2's lattice (a = 3.811 Å), and is 7.6 Å thick, with its lowest 60% of atoms held. In rev-vdW-DF2 its surface energy is 14% above that of the lowest face that was tried, (111). In rev-vdW-DF2's tests of this slab with Cl, CO and an adatom, a finer k-mesh than the energies' moved an energy of adsorption by up to 0.01 eV (0.6%), a wider cell (where the site was the same) by 0.007 eV (0.4%), and more held layers by 0.02 eV (1.1%), where the percentages are of those energies' mean size.", "method": "Plane-wave PAW DFT in our DFT code. rev-vdW-DF2 made the structures and vibrations, from starts that learned potentials proposed, and r²SCAN+rVV10, optB88-vdW and RPBE are single points on those structures. optB88-vdW is close kin to rev-vdW-DF2, so their agreement shows little, and RPBE has no dispersion, so it binds large fragments too weakly. A star marks what is adsorbed. Each fragment is alone in its cell on a clean face, where a film that grows is crowded and rough. Energies are electronic, with no zero-point energy unless they say so. The slab is Rh80, with its lowest 48 atoms held, in a cell of 1.16 nm² by 25 Å, with a dipole correction. Its k-mesh is 2×2 shifted for structures and 3×3 for energies, which are extrapolated from a Gaussian smearing of 0.2 eV. Each energy had a search for lower electronic states. rev-vdW-DF2's also tested for a magnet, and the other methods have spin only where it found one. Wavenumbers are with the slab held still, so by the reduced mass the stretch of a bond to one of its atoms is too low, by up to about half where that atom is much the lighter. Reactants and products are each at their lowest found, and apart, from runs that aren't among those timed here. Atoms count as bonded within 1.22 times the sum of their covalent radii plus 0.1 Å, and hollows of different stacking aren't told apart.", "search": "The learned potential PET-MAD began 18 scans and 40 guesses with the bonds half made, and refined the lowest, which it also tried at 24 other places. Another learned potential climbed from 32 copies of the lowest tops. DFT tried 3 of the lowest paths, and a lower one may exist. Moves between sites and conformers are taken to be faster than the step. One calculator jumped between all these structures, which is the likely cause of any warning on its trajectory's energy.", "known_errors": ["Against 15 barriers of small molecules on Ru, Rh, Ir and NiAl, derived from measurements (three are those of functionals that match molecular beams, one of them RPBE), the mean absolute error was 0.41 eV (46% of the mean size) in rev-vdW-DF2, 0.50 (55%) in r²SCAN+rVV10, 0.35 (39%) in optB88-vdW and 0.16 (18%) in RPBE. On average rev-vdW-DF2 put the 7 from the gas 0.56 eV (77%) too low, the 5 splittings on the surface 0.29 eV (31%) too low and the 3 recombinations 0.28 eV (22%) too high. In rev-vdW-DF2, 29 differences between them of over 0.2 eV (0.87 on average) were 58% off, and 86% had the right sign. So rev-vdW-DF2 missed our pass mark (0.2 eV and 25%, with differences under 50% off and 85% right in sign). RPBE met it. Trends between faces are barely tested. No measured case had a halogen, a precursor or a large ligand, or was on Mo or a silicide.", "A random 162 steps were searched again on PET-MAD alone, about three times as hard and from another seed. In rev-vdW-DF2 its top was over 0.1 eV lower (about 14% of a typical barrier) in 24, and that much higher in 11. Only 10 of the lower ones were converged saddles that lead to the products, and those were at most 0.5 eV lower.", "As a test of the program alone, VASP made r²SCAN+rVV10 single points on the same structures for 1099 steps of smaller fragments without spin. Its barriers differed from our DFT code's by a mean 0.004 eV (0.6% of their mean size), and by at most 0.03."], "outcome": "The top is a saddle that was converged on DFT's forces, with a negative curvature along its mode. DFT relaxations from its two sides gave the structures before and after it. Those could stop at 0.05 eV/Å, so either may be a shelf and no true minimum.", "top_above_the_reactants_eV": {"rev-vdW-DF2": 1.36, "r²SCAN+rVV10": 1.48, "optB88-vdW": 1.41, "RPBE": 1.38, "range": "0.12 eV, 9% of their mean size (0.12 eV without RPBE)"}, "reaction_energy_eV": {"rev-vdW-DF2": 0.26, "r²SCAN+rVV10": 0.33, "optB88-vdW": 0.3, "RPBE": 0.12, "range": "0.21 eV, 83% of their mean size (0.07 eV without RPBE)", "signs": "agree"}, "rates": {"about": "By transition-state theory, at kT/h over the highest in free energy of the top and the two sides, with no tunnelling, diffusion or count of equivalent paths. Where two fragments meet, a constant is per site, and is to be multiplied by both coverages. The adsorbate's atoms vibrate harmonically on a rigid slab, with imaginary modes and those under 50 cm⁻¹ raised to that, which understates the entropy of what is loosely bound.", "°C": [200, 300, 400], "forward": {"rev-vdW-DF2_zero_point_change_to_the_top_eV": -0.15, "rev-vdW-DF2_prefactor_over_the_top_at_300_°C_per_s": "3.3e+12", "log10_rate_constant_per_s": {"rev-vdW-DF2": [-0.3, 2.0, 3.6], "r²SCAN+rVV10": [-1.6, 0.9, 2.6], "optB88-vdW": [-0.9, 1.5, 3.2], "RPBE": [-0.6, 1.7, 3.3], "range": [1.3, 1.1, 1.0], "range_without_RPBE": [1.3, 1.1, 1.0]}}, "backward": {"rev-vdW-DF2_zero_point_change_to_the_top_eV": -0.14, "rev-vdW-DF2_prefactor_over_the_top_at_300_°C_per_s": "3.1e+12", "log10_rate_constant_per_s": {"rev-vdW-DF2": [2.3, 4.1, 5.3], "r²SCAN+rVV10": [1.6, 3.6, 4.9], "optB88-vdW": [2.1, 3.9, 5.2], "RPBE": [0.5, 2.6, 4.1], "range": [1.8, 1.5, 1.2], "range_without_RPBE": [0.7, 0.5, 0.4]}}}, "in_rev-vdW-DF2": {"apart": {"CH3C(O)2CHC(CH2)O*": "C to 1 Rh (×3); O to 2 Rh (×2); O to 1 Rh", "O*": "O to 4 Rh", "CH3C(O)2CHC(CH)O*": "C to 2 Rh; C to 1 Rh (×2); O to 1 Rh (×2); O to 2 Rh", "OH*": "O to 2 Rh"}, "along_the_path": {"before": {"eV_against_the_top_on_the_structures_mesh": -1.25, "parting_C1–H3_Å": 1.09, "forming_H3–O15_Å": 2.61, "bonded": "C to 1 Rh (×3); O to 2 Rh (×3); O to 1 Rh"}, "top": {"eV_against_the_top_on_the_structures_mesh": 0.0, "parting_C1–H3_Å": 1.5, "forming_H3–O15_Å": 1.16, "bonded": "C to 1 Rh (×3); O to 2 Rh (×3); O to 1 Rh"}, "after": {"eV_against_the_top_on_the_structures_mesh": -0.6, "parting_C1–H3_Å": 2.8, "forming_H3–O15_Å": 0.98, "bonded": "C to 2 Rh; C to 1 Rh (×2); O to 2 Rh (×3); O to 1 Rh"}}, "at_the_top": {"bonds_to_the_slab_Å": {"C1–Rh(s)": [1.97], "C4–Rh(s)": [2.37], "O5–Rh(s)": [2.14, 2.17], "C6–Rh(s)": [2.1], "O13–Rh(s)": [1.99], "O14–Rh(s)": [2.05, 2.07], "O15–Rh(s)": [2.01, 2.02]}, "own_bonds_Å": {"C1–C4": 1.45, "C4–O5": 1.36, "C4–C6": 1.44, "C6–C8": 1.53, "C8–C9": 1.53, "C8–O13": 1.39, "C8–O14": 1.46, "H3–O15": 1.16}, "bader_charge_e": -1.9, "bader_charges_e": {"C1": -0.28, "C4": 0.52, "O5": -0.98, "C6": -0.09, "C8": 0.95, "C9": 0.03, "O13": -0.95, "O14": -0.89, "O15": -0.87}, "work_function_eV": {"clean": 5.37, "with_it": 5.06}, "d_band_centre_of_the_bonded_atoms_when_clean_eV": -1.69, "largest_move_of_a_slab_atom_Å": 0.16, "wavenumbers_cm-1": "1197i 119 144 180 199 220 229 282 297 325 329 374 398 424 461 475 507 532 536 577 609 652 681 723 809 855 890 913 985 1030 1080 1122 1128 1160 1186 1254 1337 1346 1422 1428 2955 2998 3029 3037 3039", "structure_Å": "C1 0.00 0.00 1.93; H2 0.12 -0.81 2.66; H3 -1.41 0.53 1.86; C4 0.92 1.12 1.89; O5 2.24 0.87 1.68; C6 0.45 2.47 2.07; H7 -0.52 2.54 2.57; C8 1.30 3.71 2.36; C9 1.69 3.83 3.83; H10 0.79 3.86 4.45; H11 2.31 2.97 4.11; H12 2.27 4.75 3.97; O13 0.54 4.82 1.99; O14 2.55 3.69 1.60; O15 -2.48 0.81 1.54; Rh(s) 0.00 -0.50 0.02; Rh(s) 0.03 2.28 0.02; Rh(s) 2.71 -0.52 0.08; Rh(s) 2.79 2.25 0.13; Rh(s) 0.00 4.94 0.08; Rh(s) 2.76 5.01 0.05; Rh(s) -2.71 -0.54 0.07; Rh(s) -2.65 2.23 0.11"}}, "run_times": ["a search for a fragment's poses with the learned potential PET-MAD (94 atoms): 691 s on 16 vCPUs (AMD EPYC).", "a search for a step's saddles with the learned potential PET-MAD (95 atoms): 1,942 s on 16 vCPUs (AMD EPYC).", "rev-vdW-DF2 search for a saddle and its ends in our DFT code, with the learned potential PET-MAD choosing the steps, 2 runs (95 atoms): 704 to 849 s each on 16 vCPUs (AMD EPYC).", "rev-vdW-DF2 relaxation of a slab in our DFT code (80 atoms): 67 s on 16 vCPUs (Intel Xeon).", "rev-vdW-DF2 single point on a slab in our DFT code, with a search for lower electronic states, 3 runs (80 to 95 atoms): 36 to 622 s each on 16 vCPUs (AMD EPYC, Intel Xeon).", "r²SCAN+rVV10 single point on a slab in our DFT code, with a search for lower electronic states, 2 runs (80 to 95 atoms): 157 to 341 s each on 16 vCPUs (AMD EPYC, Intel Xeon).", "optB88-vdW single point on a slab in our DFT code, with a search for lower electronic states, 2 runs (80 to 95 atoms): 77 to 129 s each on 16 vCPUs (AMD EPYC, Intel Xeon).", "RPBE single point on a slab in our DFT code, with a search for lower electronic states, 2 runs (80 to 95 atoms): 70 to 153 s each on 16 vCPUs (AMD EPYC, Intel Xeon).", "searches for saddles and their ends with a learned potential, and not DFT (95 atoms): 6 s on one shared H100.", "rev-vdW-DF2 force constants of an adsorbate by finite differences in our DFT code, 3 runs (95 atoms): 690 to 1,667 s each on 16 vCPUs (AMD EPYC, Intel Xeon)."]}